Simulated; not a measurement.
{"formula": "NiRhZnIn", "space_group": "F-43m", "property": "plasma frequency and Fermi velocity", "method": {"name": "r²SCAN", "program": "The DFT code and BoltzTraP2 26.3.1", "known_error": "In our tests on 28 metals, its plasma frequencies missed the measured ones by 13% in the median and were mostly too high, most of all in the magnets Fe and FeSn, at 1.7 and 2.6 times the measured."}, "notes": ["BoltzTraP2 interpolated the bands from 120 irreducible k-points. The sums over the Fermi surface are at 300 K, without spin–orbit coupling. The plasma frequency is Drude's, unscreened. All electrons are taken to have one mean free path λ, which isn't calculated. Correlations that make electrons heavier are left out.", "These are the figures of the magnetic order that is given, and can change much with that order."], "caution": "The crystal's structure or ground state is in some doubt; see the notes after the results.", "structure": {"cell": {"a": 6.111}, "sites": [["Ni", "4a", 0, 0, 0], ["Rh", "4b", 0.5, 0.5, 0.5], ["Zn", "4c", 0.25, 0.25, 0.25], ["In", "4d", 0.75, 0.75, 0.75]], "relaxed_in": "r²SCAN", "starting_structure": "a calculated one from the Open Quantum Materials Database"}, "values": {"plasma_frequency_eV": 5.66, "rms_fermi_velocity_1e5_m_per_s": 5.91, "resistivity_times_mean_free_path_1e-16_ohm_m2": 10.7, "spin_polarisation_of_current_percent": 20}, "ground_state": {"method": "r²SCAN", "program": "dft", "energy_above_hull_meV_per_atom": 75, "magnetic_order": "ferromagnetic", "kind_of_order_is_decided_in_this_method": false}, "notes_on_the_results": {"notes": ["The mean plasma frequency is 4.38 eV for the majority spin and 3.58 eV for the minority spin, which add in squares. In these sums the two spins have 0.30 and 0.20 states per eV and atom, with root-mean-square velocities of 5.90 and 5.92 × 10⁵ m/s. With one relaxation time, the current's spin polarisation is 20%, in favour of the majority spin.", "The remaining notes are on the crystal's structure and ground state.", "The magnetic order is undecided, since the lowest states are too close to rank with confidence. DFT often gives a metal weak moments that the real one lacks, so this one's may not be real."]}, "run_times": {"this_property": ["r²SCAN single point with band energies, 3 runs (4 atoms, 15×15×15 k-mesh, spin-polarised): from 22 s (bands at 56 k-points) to 39 s (bands at 320 k-points) on 4 vCPUs (AMD EPYC), summing to 88 s.", "BoltzTraP2, band interpolation and Boltzmann transport, 2 runs (4 atoms, 8 bands): 17 s (56 irreducible k-points) and 18 s (120 irreducible k-points) on 4 vCPUs (Intel Xeon).", "Together these used 8.2 vCPU-minutes."]}}